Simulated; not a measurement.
{"formula": "CuGa3As2Te2", "space_group": "P-4m2", "property": "piezoelectric response", "method": {"name": "r²SCAN+rVV10, from the Berry phases and stresses of strained cells, the Born charges and the vibrations at Γ, at 0 K, with the response to a field in r²SCAN", "program": "dft", "known_error": "In our tests of r²SCAN on three crystals like wurtzite, d₃₃ was 2 to 20% from the measured one, and a soft crystal's coefficients, or those whose electrons' and atoms' parts largely cancel, can be much further off."}, "notes": ["The coefficients are the independent ones of one domain, in Voigt's notation, with x along a and y in the plane of a and b. e is for a held strain, and d for a free crystal.", "The remaining notes are on the crystal's structure and ground state.", "The ground state's two gaps alone don't show whether spin–orbit coupling has inverted the bands.", "r²SCAN+rVV10 puts Cu's and Ag's filled d levels too high, so such a compound's gap is typically 0.6 to 1.1 eV too narrow, and can close.", "With spin–orbit coupling a gap in r²SCAN+rVV10 is usually too narrow, unless the bands are inverted, so it needn't be nearer the real one than the gap without."], "caution": "Some of these results are doubtful; see the notes after them.", "structure": {"cell": {"a": 4.098, "c": 11.733}, "sites": [["Cu", "1a", 0, 0, 0], ["Ga", "1d", 0, 0, 0.5], ["Ga", "2f", 0.5, 0.5, 0.2653], ["As", "2g", 0, 0.5, 0.3822], ["Te", "2g", 0, 0.5, 0.8742]], "relaxed_in": "r²SCAN+rVV10", "starting_structure": "a calculated one, made by putting other elements into a structure from the Materials Project or the Crystallography Open Database and relaxing it with the learned potential PET-OMat"}, "values": {"largest_longitudinal_e_C_per_m2": 0.19, "largest_longitudinal_d_pC_per_N": 2.0, "largest_shear_d_pC_per_N": 3.6, "size_of_hydrostatic_d_pC_per_N": 0.0, "largest_longitudinal_g_mV_m_per_N": 16.2, "largest_thickness_coupling_k2_percent": 0.2, "largest_shear_thickness_coupling_k2_percent": 0.5, "largest_clamped_film_e31f_C_per_m2": 0.17, "largest_harvesting_figure_GPa": 0.2, "e_C_per_m2": {"e15": -0.17, "e31": -0.15}, "d_pC_per_N": {"d15": -3.6, "d31": -1.6}, "elastic_constants_GPa": {"C11": 121, "C12": 26.9, "C13": 49.6, "C33": 99.0, "C44": 45.6, "C66": 24.4}}, "ground_state": {"method": "r²SCAN+rVV10", "program": "dft", "energy_above_hull_meV_per_atom": 16, "magnetic_order": "none"}, "notes_on_the_results": {"notes": ["The longitudinal e is largest in size along (x, y, z) = (0.82, 0.00, 0.58), at −0.19 C/m². Of that, −0.80 comes from the electrons with the atoms held, and +0.61 from the atoms' shifts.", "A plate's most nearly longitudinal thickness vibration has a coupling k² of up to 0.2%, with the plate's normal along (x, y, z) = (0.82, 0.00, 0.58). Along it, the static permittivity with the cell held is 14.0, and the stiffness against stretching is 127 GPa. A shear thickness vibration's k² is up to 0.5%, with the normal along a. Its motion is along (x, y, z) = (0.00, 0.00, 1.00), with an e of 0.17 C/m² in size and a stiffness at zero field of 45.6 GPa. The static permittivity along that normal is 14.1.", "In a film that its substrate holds in the plane, the transverse coefficient e₃₁,f, which is the charge on its faces for a stretch in the plane, is up to 0.17 C/m² in size, with the film's normal along the lattice's [110]. With that normal, e₃₁,f is −0.17 C/m² for a stretch along (x, y, z) = (0.50, −0.50, 0.71), against +0.17 for one across that. Of the −0.17, −0.72 comes from the electrons with the atoms held, and +0.55 from the atoms' shifts, to which the vibration at 252 cm⁻¹ (52% As and 48% Ga, by kinetic energy) gives +0.32. The harvesting figure e₃₁,f²/ε is up to 0.2 GPa, with the normal along the lattice's [110], where the film's relative permittivity is 14.1.", "In size, the largest longitudinal d is 2.0 pC/N, along (x, y, z) = (0.82, 0.00, 0.58). The largest voltage coefficient g of a plate with electrodes on its faces, which is d over the free crystal's permittivity, both along its normal, is 16.2 mV m/N, along (x, y, z) = (0.82, 0.00, 0.58). The largest shear coefficient of any cut is 3.6 pC/N in size, with the field along a, and the shear in a plane that contains the field. The crystal isn't polar, so an equal pressure on all sides gives no polarisation.", "The electrons' and the atoms' parts largely cancel, so e and the figures that follow from it are rough.", "Spin–orbit coupling may invert the bands, and these values, which leave it out, could then be far off."]}, "run_times": {"this_property": ["r²SCAN+rVV10 finite-difference Γ-point phonons with their ground state (8 atoms, 196 k-points): 79 s on 16 vCPUs (AMD EPYC).", "r²SCAN DFPT permittivity and Born charges with their ground state (8 atoms, 196 k-points, further k-points of its own for the field's response): 2.9 min on 4 vCPUs (AMD EPYC 9R45).", "r²SCAN+rVV10 single point with Berry-phase polarisation (8 atoms, 484 k-points): 84 s on 4 vCPUs (AMD EPYC).", "r²SCAN+rVV10 single point with Berry-phase polarisation, 4 runs (8 atoms, 484 k-points): 44 to 76 s each on 16 vCPUs (AMD EPYC), summing to 3.9 min.", "Together these used 1.7 vCPU-hours."]}}